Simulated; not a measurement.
{"formula": "CuPt2S4", "space_group": "P2/m", "property": "point defect", "of": {"defect": "interstitial H"}, "method": {"name": "DD-RSH-CAM supercell at one k-point, with the atoms held where r²SCAN left them after a search in PBEsol, and corrected for its size", "program": "VASP 6.6.1, with our DFT code for the band gap and the permittivities, and pydefect 0.10.1 for the correction", "known_error": "Hydrogen's levels were 0.13 eV from measured ones on average in eight semiconductors."}, "notes": ["Charges from +1 to −1 were calculated, in a supercell of 56 atoms whose images lie 9.7 Å apart. There, at one mean-value k-point, away from Γ, VASP relaxed twelve defect structures with PBEsol, and then, with r²SCAN, the best at each charge that the defect held. A relaxation stops, often at its first step in the second functional, once it is predicted to gain under 4 meV more in the first or 8 meV in the second, and that gain is counted. One that runs out of steps may have up to 50 meV left. The size correction (after Kumagai and Oba) uses a static permittivity of 14 to 25 by axis.", "This method can miss carriers that trap themselves on low-spin Co in its oxides, so it may miss one on Pt here, and a shallow level may in truth be deep.", "Only its likeliest places were calculated, so a lower one may have been missed. Only the nearest neighbours are listed, so longer bonds may be left out.", "A shallow level's depth isn't the hybrid's own, since the model takes its mass and permittivity from the study in r²SCAN.", "The remaining notes are on the crystal's structure and ground state.", "r²SCAN puts Cu's and Ag's filled d levels too high, so such a compound's gap is typically 0.6 to 1.1 eV too narrow, and can close."], "structure": {"cell": {"a": 6.23, "b": 6.931, "c": 6.417, "beta": 115.22}, "sites": [["Cu", "2m", 0.1612, 0, 0.3577], ["Pt", "1b", 0, 0.5, 0], ["Pt", "1h", 0.5, 0.5, 0.5], ["Pt", "2j", 0.5, 0.2484, 0], ["S", "2m", 0.2468, 0, 0.755], ["S", "2n", 0.2366, 0.5, 0.783], ["S", "4o", 0.2834, 0.2676, 0.2308]], "relaxed_in": "r²SCAN", "starting_structure": "a calculated one from the Materials Project"}, "values": {"host_band_gap_eV": 0.85, "stable_charges": [1, 0], "transition_levels": [{"charges": "+1/0", "above_valence_band_eV": 0.84, "below_conduction_band_eV": 0.01, "kind": "shallow donor"}]}, "ground_state": {"method": "r²SCAN", "program": "our DFT code", "energy_above_hull_meV_per_atom": 0, "magnetic_order": "none"}, "notes_on_the_results": {"notes": ["VASP then ran DD-RSH-CAM on four of the defect's structures and on the perfect cell, with the atoms held. Those are the states that were stable in r²SCAN or might become so, and the hybrid hasn't tested any other charge. The valence-band top is the perfect cell's highest level, moved by r²SCAN's step from its k-point to the true top, and the gap of 0.9 eV is DD-RSH-CAM's by our DFT code. These values leave out spin–orbit coupling, which widens the ground state's gap by 0.07 eV. DD-RSH-CAM's share of exact exchange falls from 100% at short range to 6% at long range, which is the inverse of the crystal's electronic permittivity, and is half way between at 0.4 Å. Where a band edge is made of d levels whose shell isn't full, DD-RSH-CAM's gap can be far too wide: by 1 to 3 eV in the monoxides from MnO to NiO (Liu et al., 2020, J. Phys.: Condens. Matter 32, 015502). In our tests it is 0.7 eV too wide in TiO₂, whose shell is empty, and in LiCoO₂, whose cobalt has no moment, it is 6.5 eV where HSE06 gives 4.2. In our tests DD-RSH-CAM gives Cu₂O its measured gap, but makes those of CuCl, CuBr and CuI 0.5 to 0.8 eV too wide.", "As the Fermi level rises through the gap, the defect's charge goes from +1 to 0. (+1/0) is shallow: no deeper state of its electron was found, and a hydrogen-like model with a calculated band mass of 0.3 free-electron masses binds it by roughly 0.013 eV. No negative state was found to be stable in the gap (though the crossing (+1/−1) lies only 0.10 eV inside the conduction band).", "Counting from the valence-band top, the study from r²SCAN's energies, in HSE06's gap of 0.9 eV, has (+1/0) shallow, about 0.013 eV from the conduction-band bottom by a hydrogen-like model.", "At a charge of +1, it has 1 S at 1.34 Å, and one Cu atom has moved 0.8 Å away from it."]}, "run_times": {"this_property": ["Our DFT code, r²SCAN DFPT permittivity and Born charges with their ground state (14 atoms, 168 k-points, further k-points of its own for the field's response): 3.0 min on 16 vCPUs (AMD EPYC).", "Our DFT code, RPA@r²SCAN dielectric matrix at one q-point with its ground state (14 atoms, 4 k-points, 1,046 empty bands, 150 eV screening cutoff): 32 s on 16 vCPUs (AMD EPYC).", "Our DFT code, DD-RSH-CAM single point, 2 runs (14 atoms, 72 k-points): 3.9 to 4.1 min each on 16 vCPUs (AMD EPYC).", "Our DFT code, DD-RSH-CAM's screened stand-in single point with band energies (14 atoms, 72 k-points, bands at 6 k-points): 5.0 min on 16 vCPUs (AMD EPYC).", "Our DFT code, r²SCAN single point (14 atoms, 40 k-points): 9 s on 4 vCPUs (AMD EPYC).", "Our DFT code, HSE06 single point with band energies (14 atoms, 72 k-points, bands at 6 k-points): 4.0 min on 16 vCPUs (AMD EPYC).", "Our DFT code, HSE06 single point (14 atoms, 72 k-points): 3.0 min on 16 vCPUs (AMD EPYC).", "Our DFT code, r²SCAN single point with band energies (14 atoms, 90 k-points, bands at 4 k-points): 18 s on 4 vCPUs (AMD EPYC).", "Our DFT code, r²SCAN DFPT Γ-point phonons, permittivity and Born charges with their ground state (14 atoms, 168 k-points, further k-points of its own for the field's response): 4.8 min on 16 vCPUs (AMD EPYC).", "pydefect, finite-size charge corrections, 14 runs: 2 to 3 s each on 4 vCPUs, summing to 30 s.", "Its runs, timed or not, include those on the perfect crystal, and the semilocal search for the defect's structures."]}}